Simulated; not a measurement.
{"formula": "Cs2AuBr", "space_group": "P4/mmm", "property": "vacancy", "of": {"defect": "Au vacancy", "charge": 0}, "method": {"name": "r²SCAN+rVV10 supercell, relaxed in a fixed cell", "program": "dft", "known_error": "In 25 pure metals the vacancy's energy was 0.3 eV from the measured one on average and up to 1.1 eV off, and five vacancies other than O's in compounds with a gap were 0.2 to 1.1 eV too low; no alloy or metallic compound was checked, and of magnetic compounds only two oxides, whose O vacancies were 0.3 and 0.9 eV too high."}, "notes": ["It is in a supercell of 64 atoms that repeats every 14.7 Å.", "In the compound the chemical potential of Au is at most its element's, and wherever it is lower, the vacancy costs less by as much.", "Only the neutral defect was calculated, though in a crystal with a gap a charged one may cost less.", "The values leave out spin–orbit coupling.", "The remaining notes are on the crystal's structure and ground state.", "In our tests on compounds of Rh, Ir, Pd, Pt or Au with oxygen or a halogen, the gap in r²SCAN+rVV10 was typically 30 to 50% narrower than HSE06's, which may itself be too wide."], "structure": {"cell": {"a": 4.22, "c": 8.521}, "sites": [["Cs", "2g", 0, 0, 0.2508], ["Au", "1c", 0.5, 0.5, 0], ["Br", "1d", 0.5, 0.5, 0.5]], "relaxed_in": "r²SCAN+rVV10", "starting_structure": "a calculated one from the Alexandria database"}, "values": {"formation_energy_with_its_atom_put_in_its_element_eV": 0.76, "the_same_with_no_atom_moved_eV": 0.77, "element_as": "fcc Au (space group Fm-3m)", "change_of_net_moment_muB": 1.0}, "ground_state": {"method": "r²SCAN+rVV10", "program": "dft", "energy_above_hull_meV_per_atom": 9, "magnetic_order": "none"}, "notes_on_the_results": {"notes": ["Relaxing moves the nearest atoms: 8 Cs by 0.04 Å outwards; 4 Au by 0.01 Å inwards; 2 Br by 0.02 Å inwards.", "The crystal's gap in r²SCAN+rVV10 is 2.60 eV, and the vacancy leaves 1.0 electrons in levels about 0.2 eV under the conduction band. In so small a cell, the vacancy's energy can lie 0.5 eV from a lone one's.", "A learned potential (PET-OMat) gave DFT its first guess, and found no other low minimum by pushing the atoms around this vacancy."]}, "run_times": {"this_property": ["The learned potential PET-OMat, relaxations of a supercell with a vacancy (63 atoms, 1 defect position): 39 s on 16 vCPUs (AMD EPYC).", "r²SCAN+rVV10 relaxation in a fixed cell, 3 runs (4 k-points): from 31 s (64 atoms, 2 steps) to 95 s (63 atoms, spin-polarised, 4 steps) on 16 vCPUs (Intel Xeon), summing to 2.8 min.", "r²SCAN+rVV10 single point, 4 runs (63 atoms, spin-polarised): from 30 s to 44 s (both of those: 4 k-points) on 16 vCPUs, summing to 2.4 min.", "r²SCAN+rVV10 single point, 2 runs (4 atoms): 6 s (64 k-points) and 7 s (128 k-points) on 4 vCPUs (Intel Xeon).", "Together these used 94 vCPU-minutes.", "Its runs, timed or not, include those on the perfect crystal, but not any shared ones behind its element's energy."]}}